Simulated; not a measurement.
{"formula": "C5H6O4", "space_group": "P-1", "property": "relaxed structure and formation energy", "method": {"name": "r²SCAN+rVV10", "program": "dft", "known_error": "On molecular and organic crystals with hydrogen in our tests, none with a Hubbard U, it put 14 formation energies 0.1 eV per atom below their measured enthalpies, and made volumes 5% too small, on average. Its competing phases and elements may have used any of our builds. Put on one zero, their energies agreed within 0.13 meV per atom in nine of ten, but about one magnetic run in fifty ended in another state."}, "notes": ["The hull is built from a list of measured and predicted phases of these elements, in the same method. Most of those were relaxed by a learned potential and then loosely by DFT, which in a few left the potential's cell as it was.", "The formation energy leaves out zero-point energy, which matters with so much hydrogen.", "The cohesive energy is relative to free atoms, and not to free molecules.", "An organic compound can lie far above the hull and still keep, since its bonds change only over high barriers.", "A label such as C1 counts that element's sites, in the structure's order.", "The formation energy is relative to graphite, H₂ molecules and O₂ molecules.", "In a crystal of molecules, the gap in r²SCAN+rVV10 was typically 35 to 45% narrower than by G₀W₀ in our tests."], "caution": "Some of these results are doubtful; see the notes after them.", "structure": {"cell": {"a": 5.488, "b": 6.882, "c": 7.816, "alpha": 91.86, "beta": 68.05, "gamma": 80.61}, "sites": [["C", "2i", 0.0894, 0.4383, 0.1813], ["C", "2i", 0.1046, 0.7964, 0.1324], ["C", "2i", 0.166, 0.6241, 0.2316], ["C", "2i", 0.2716, 0.6319, 0.3602], ["C", "2i", 0.3552, 0.8011, 0.425], ["H", "2i", 0.125, 0.5366, 0.7903], ["H", "2i", 0.1359, 0.3202, 0.2598], ["H", "2i", 0.1981, 0.3891, 0.0338], ["H", "2i", 0.2423, 0.9364, 0.9237], ["H", "2i", 0.3086, 0.4986, 0.4238], ["H", "2i", 0.3894, 0.0702, 0.4104], ["O", "2i", 0.1254, 0.1124, 0.8204], ["O", "2i", 0.3073, 0.8271, -0.0124], ["O", "2i", 0.301, 0.9716, 0.3649], ["O", "2i", 0.4721, 0.7765, 0.5332]], "relaxed_in": "r²SCAN+rVV10", "before_relaxation": {"source": "a measured one from the Crystallography Open Database", "space_group": "P-1", "cell": {"a": 5.424, "b": 7.186, "c": 8.173, "alpha": 88.86, "beta": 71.25, "gamma": 81.26}, "sites": [["C", "2i", 0.1042, 0.4559, 0.1867], ["C", "2i", 0.1057, 0.801, 0.1372], ["C", "2i", 0.1731, 0.6346, 0.2377], ["C", "2i", 0.2799, 0.6423, 0.3614], ["C", "2i", 0.3581, 0.8061, 0.4231], ["H", "2i", 0.0824, 0.53, 0.792], ["H", "2i", 0.155, 0.3549, 0.254], ["H", "2i", 0.196, 0.4279, 0.0661], ["H", "2i", 0.248, 0.923, 0.953], ["H", "2i", 0.3086, 0.5299, 0.4157], ["H", "2i", 0.398, 0.063, 0.408], ["O", "2i", 0.1156, 0.1147, 0.8252], ["O", "2i", 0.2985, 0.8353, 0.0042], ["O", "2i", 0.3069, 0.9671, 0.3642], ["O", "2i", 0.4782, 0.7769, 0.5322]]}}, "values": {"formation_energy_eV_per_atom": -0.606, "energy_above_hull_meV_per_atom": 173, "cohesive_energy_eV_per_atom": 4.87, "band_gap_eV": 4.12, "gap_is_direct": false, "least_direct_gap_eV": 4.17, "density_g_per_cm3": 1.61, "volume_Å3_per_atom": 8.96, "magnetic_order": "none", "dimensions_of_bonding": 0, "is_polar": false, "nearest_neighbours_Å": {"H–O": 1.01, "C–H": 1.08, "C–O": 1.23, "C–C": 1.34}, "neighbours": {"C1": "3 H (2 at 1.09 and 1 at 1.10 Å) and 1 C at 1.49 Å", "C2 and C5": "2 O at 1.23 to 1.31 Å (124 to 125° apart) and 1 C at 1.46 to 1.50 Å", "C3": "3 C (1 at 1.34, 1 at 1.49 and 1 at 1.50 Å)", "C4": "1 H at 1.08 Å and 2 C at 1.34 and 1.46 Å (C–C–C 128°)", "H1, H2, H3 and H5": "1 C at 1.08 to 1.10 Å", "H4 and H6": "1 O at 1.01 to 1.02 Å, facing 1 O at 1.54 to 1.65 Å (O–H···O 176 to 178°)", "O1 and O4": "1 C at 1.23 to 1.24 Å", "O2 and O3": "1 H at 1.01 to 1.02 Å and 1 C at 1.31 Å"}, "lowest_mixture_of_other_formulas": [{"formula": "H2O", "space_group": "R-3", "share_of_atoms": 0.6, "formation_energy_eV_per_atom": -1.067, "structure_is_from": "the Materials Project"}, {"formula": "C", "share_of_atoms": 0.3}, {"formula": "CO2", "space_group": "Pa-3", "share_of_atoms": 0.1, "formation_energy_eV_per_atom": -1.384, "structure_is_from": "the Materials Project"}], "energy_above_that_mixture_meV_per_atom": 173}, "measured": ["Measured at 295 K: a = 5.424 Å, b = 7.186 Å, c = 8.173 Å, α = 88.86°, β = 71.25° and γ = 81.26° (Batchelor and Jones, Acta Crystallographica C, 1998; COD 2007015). The relaxed volume is 9.8% smaller. In the measured cell, the relaxed fractional coordinates put every atom but H within 0.18 Å of its measured place, and every H within 0.39 Å. A measured place of H is often rough, above all where it was found with X-rays, which hardly see H and put it too near the atom that it is bonded to.", "Measured: volume 9.93 Å³/atom (295 K, diffraction).", "Measured: volume 9.75 Å³/atom (110 K, diffraction)."], "notes_on_the_results": {"notes": ["DFT reaches this structure both by itself and after a learned potential has taken the relaxation's first steps. No distortion of lower symmetry was looked for, except any that an order of spins or orbitals brings, so the crystal may be unstable against one.", "Its volume ends 10% smaller than in the measured structure from which it began. The calculation leaves out thermal and zero-point expansion.", "The strongest bonds, judged by their lengths, form separate C₅H₆O₄ groups, and the shortest contact between those is H–O at 1.54 Å. Between atoms other than H it is O–O at 2.56 Å.", "Learned potentials relaxed some other structures of this formula and put them higher, and DFT didn't calculate them, so one may still be lower.", "No moments survive from a start with parallel spins.", "The band gap is indirect, from Γ to a point near k = (0.58, 0.27, 0.21). The least direct gap lies at a point near k = (0.52, −0.05, 0.37). Here k is in the reciprocal axes of the conventional cell."]}, "run_times": {"relaxation_and_ground_state": ["The learned potential PET-MAD, first guess at the structure, which DFT may not use (30 atoms): 15 s on 4 vCPUs (Intel Xeon).", "r²SCAN+rVV10 single point, 2 runs (30 atoms, 40 k-points, spin-polarised): 7 to 13 s each on 16 vCPUs (Intel Xeon).", "r²SCAN+rVV10 relaxation, 5 runs (30 atoms): from 4 s (45 k-points, 2 steps) to 26 s (40 k-points, 14 steps) on 16 vCPUs, summing to 73 s.", "r²SCAN+rVV10 single point with band energies, 3 runs (30 atoms, 45 k-points): from 9 s (bands at 30 k-points) to 19 s (bands at 62 k-points) on 16 vCPUs (Intel Xeon), summing to 40 s.", "Together these used 36 vCPU-minutes."]}}